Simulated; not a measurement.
{"formula": "KBa2NpS5", "space_group": "Immm", "property": "Bader charges", "method": {"name": "r²SCAN+rVV10, with Bader's analysis of the density", "program": "our DFT code", "known_error": "In our tests on over 100 crystals, our DFT code's and VASP's mean charges of an element differed by 0.01 e in the median, and by about 0.3 e at most, in perchlorates, where our DFT code's match a calculation with all the electrons."}, "notes": ["Sites are numbered by element in the order of the structure's list, and are given only where an element's atoms differ by 0.05 e or more.", "A Bader charge is not an oxidation state: in a salt it's usually smaller, and in an alloy it also counts how the atoms share the space.", "Our own script averages the atoms' charges, and gives any maximum of the density on a bond between two like atoms of a non-metal or metalloid to those atoms.", "The values leave out spin–orbit coupling.", "The remaining notes are on the crystal's structure and ground state.", "A partly filled 5f shell has several states in r²SCAN, and a calculation can end in one that is up to 0.1 eV per atom above the lowest, with another gap and another ranking of the magnetic orders.", "The ground state's moments on neptunium are the spins alone, without the orbital moments that spin–orbit coupling brings. The real moments on neptunium, and their order, may be quite different, or they may vanish.", "r²SCAN puts the filled 5f levels of neptunium too high and the empty ones too low, so the real gap may be much wider than r²SCAN's.", "The ground state's two gaps alone don't show whether spin–orbit coupling has inverted the bands.", "With spin–orbit coupling a gap in r²SCAN+rVV10 is usually too narrow, unless the bands are inverted, so it needn't be nearer the real one than the gap without.", "r²SCAN+rVV10 can choose the wrong magnetic order, or give one to a crystal that really has none."], "structure": {"cell": {"a": 5.124, "b": 7.441, "c": 14.807}, "sites": [["K", "2a", 0, 0, 0], ["Ba", "4j", 0.5, 0, 0.29], ["Np", "2c", 0.5, 0.5, 0], ["S", "2d", 0.5, 0, 0.5], ["S", "8l", 0, 0.2358, 0.3706]], "relaxed_in": "r²SCAN+rVV10", "starting_structure": "a calculated one from the Alexandria database"}, "values": {"mean_charges_e": {"K": 0.88, "Ba": 1.48, "Np": 2.02, "S": -1.17}, "charges_of_unlike_sites_e": {"S1": -1.12, "S2": -1.19}, "mean_basin_volumes_Å3": {"K": 25.5, "Ba": 28.3, "Np": 17.6, "S": 35.7}}, "ground_state": {"method": "r²SCAN+rVV10", "program": "our DFT code", "energy_above_hull_meV_per_atom": 119, "magnetic_order": "antiferromagnetic"}, "run_times": {"this_property": ["Our DFT code, r²SCAN+rVV10 single point with Bader charges (18 atoms, 64 k-points, spin-polarised): 96 s on 16 vCPUs (Intel Xeon)."]}}